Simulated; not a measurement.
{"formula": "KNa4CuO2Te", "space_group": "P4/mmm", "property": "band gap", "method": {"name": "HSE06, without phonons or spin–orbit coupling, but for the values that name the coupling", "program": "dft", "known_error": "In our tests on 80 compounds of Cu or Ag, HSE06 missed the measured gap by 0.35 eV on average, and was usually too narrow."}, "notes": ["The change that spin–orbit coupling makes to the gap is from HSE06 made self-consistent with it.", "The remaining notes are on the crystal's structure and ground state.", "r²SCAN binds monovalent Cu in oxides too weakly against divalent Cu and the metal, by about 0.1 eV for each Cu atom in our test against measurement. So it makes Cu₂O unstable against CuO and Cu, though the real one is stable."], "values": {"band_gap_eV": 2.47, "gap_type": "indirect", "valence_top_at": "Z", "conduction_bottom_at": "Γ", "least_direct_gap_eV": 2.56, "least_direct_gap_at": "Γ", "band_gap_with_spin_orbit_eV": 2.24, "least_direct_gap_with_spin_orbit_eV": 2.3}, "structure": {"cell": {"a": 4.772, "c": 8.792}, "sites": [["K", "1a", 0, 0, 0], ["Na", "4i", 0, 0.5, 0.2638], ["Cu", "1b", 0, 0, 0.5], ["O", "2g", 0, 0, 0.2977], ["Te", "1c", 0.5, 0.5, 0]], "relaxed_in": "r²SCAN", "starting_structure": "a calculated one from the Open Quantum Materials Database"}, "ground_state": {"method": "r²SCAN", "program": "dft", "energy_above_hull_meV_per_atom": 29, "band_gap_eV": 1.78, "band_gap_with_spin_orbit_eV": 1.67, "magnetic_order": "none"}, "run_times": {"this_property": ["HSE06 single point with band energies, 2 runs (9 atoms): 6 s (18 k-points, bands at 1 k-point) and 8 s (75 k-points, bands at 8 k-points) on 16 vCPUs.", "HSE06+SOC single point with band energies (9 atoms, 18 k-points, bands at 1 k-point): 39 s on 16 vCPUs (Intel Xeon).", "Together these used 14 vCPU-minutes."]}}